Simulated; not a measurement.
{"formula": "La2Zn3Ga5", "space_group": "Ibam", "property": "electric field gradients and quadrupole couplings", "method": {"name": "r²SCAN", "program": "dft", "known_error": "In our tests on 74 crystals, 83 quadrupole couplings of various elements lay typically 10% from the measured ones, and within 25% four times in five, though small ones can be far off."}, "notes": ["The gradients are for atoms at rest. Vzz is the tensor's principal value of largest size. A coupling is the size of eQVzz/h, for the isotope's tabulated quadrupole moment Q (Stone, IAEA, INDC(NDS)-0833, 2021). A site's number counts its element's sites in the structure's order."], "caution": "Some of these results are doubtful; see the notes after them.", "structure": {"cell": {"a": 10.486, "b": 12.245, "c": 6.112}, "sites": [["La", "8j", 0.2469, 0.3746, 0], ["Zn", "4a", 0, 0, 0.25], ["Zn", "8j", 0.1286, 0.6266, 0], ["Ga", "4b", 0.5, 0, 0.25], ["Ga", "8g", 0, 0.2459, 0.25], ["Ga", "8j", 0.1366, 0.121, 0]], "relaxed_in": "r²SCAN", "starting_structure": "a calculated one from the Alexandria database"}, "values": {"sites": {"La": {"Vzz_1e21_V_per_m2": 5.06, "asymmetry": 0.02, "isotope": "139La", "quadrupole_coupling_size_MHz": 25.2, "highest_NQR_line_MHz": 5.41}, "Zn1": {"Vzz_1e21_V_per_m2": -3.45, "asymmetry": 0.15, "isotope": "67Zn", "quadrupole_coupling_size_MHz": 10.2, "highest_NQR_line_MHz": 3.04}, "Zn2": {"Vzz_1e21_V_per_m2": null}, "Ga1": {"Vzz_1e21_V_per_m2": -8.07, "asymmetry": 0.14, "Vzz_axis": "along a", "isotope": "69Ga", "quadrupole_coupling_size_MHz": 33.4, "highest_NQR_line_MHz": 16.7}, "Ga2": {"Vzz_1e21_V_per_m2": -6.48, "asymmetry": 0.13, "Vzz_axis": "along a", "isotope": "69Ga", "quadrupole_coupling_size_MHz": 26.8, "highest_NQR_line_MHz": 13.4}, "Ga3": {"Vzz_1e21_V_per_m2": -1.3, "asymmetry": 0.66, "Vzz_axis": "at 36° to its shortest bond (to Zn)", "isotope": "69Ga", "quadrupole_coupling_size_MHz": 5.36, "highest_NQR_line_MHz": 2.87}}}, "ground_state": {"method": "r²SCAN", "program": "dft", "energy_above_hull_meV_per_atom": 0, "magnetic_order": "none"}, "notes_on_the_results": {"notes": ["In 10²¹ V/m², Vzz comes out as −0.25 (asymmetry 0.73) at Zn2. That isn't given as a value, since it changes much with the k-points.", "At Ga3, a coarser mesh of k-points changes the gradient by 7%.", "By Löwdin's projections, Ga1's p orbital along the axis of Vzz holds 1.03 electrons, and the two across it 0.80 each on average; Ga2's p orbital along the axis of Vzz holds 0.90 electrons, and the two across it 0.75 each on average; Ga3's p orbital along the axis of Vzz holds 1.01 electrons, and the two across it 0.86 each on average. These counts move charge from anions to cations, so they compare only between sites with like neighbours, and to about 0.03 electron. In our tests such counts followed large changes of a gradient, but not always those of about 10%.", "At La and Zn1, a coarser mesh of k-points may change the gradient by up to a quarter, or by 0.04 × 10²¹ V/m² where it is small."]}, "run_times": {"this_property": ["r²SCAN single point with electric field gradients, 2 runs (20 atoms): 22 s (256 k-points) and 35 s (540 k-points) on 16 vCPUs (AMD EPYC).", "r²SCAN single point (20 atoms, 256 k-points): 33 s on 16 vCPUs (AMD EPYC).", "Together these used 24 vCPU-minutes."]}}